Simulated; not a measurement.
{"formula": "Sc4RuTe", "space_group": "P2_1/m", "property": "Bader charges", "method": {"name": "r²SCAN, with Bader's analysis of the density", "program": "our DFT code", "known_error": "In our tests on over 100 crystals, our DFT code's and VASP's mean charges of an element differed by 0.01 e in the median, and by about 0.3 e at most, in perchlorates, where our DFT code's match a calculation with all the electrons."}, "notes": ["Sites are numbered by element in the order of the structure's list, and are given only where an element's atoms differ by 0.05 e or more.", "A Bader charge is not an oxidation state: in a salt it's usually smaller, and in an alloy it also counts how the atoms share the space.", "Our own script averages the atoms' charges, and gives any maximum of the density on a bond between two like atoms of a non-metal or metalloid to those atoms.", "Electrons between the atoms, as in an electride, count as an atom's unless the density has a maximum there.", "The values leave out spin–orbit coupling."], "values": {"mean_charges_e": {"Sc": 1.15, "Ru": -2.84, "Te": -1.77}, "charges_of_unlike_sites_e": {"Sc1": 1.45, "Sc2": 1.18, "Sc3": 0.99}, "mean_basin_volumes_Å3": {"Sc": 14.8, "Ru": 33.5, "Te": 40.0}}, "structure": {"cell": {"a": 5.688, "b": 5.935, "c": 8.306, "beta": 109.02}, "sites": [["Sc", "2e", 0.1527, 0.25, 0.0581], ["Sc", "2e", 0.722, 0.25, 0.685], ["Sc", "4f", 0.2621, 0.5018, 0.7567], ["Ru", "2e", 0.6167, 0.25, 0.9618], ["Te", "2e", 0.2206, 0.25, 0.4275]], "relaxed_in": "r²SCAN", "starting_structure": "a calculated one from the Alexandria database"}, "ground_state": {"method": "r²SCAN", "program": "our DFT code", "energy_above_hull_meV_per_atom": 100, "magnetic_order": "none"}, "run_times": {"this_property": ["Our DFT code, r²SCAN single point with Bader charges (12 atoms, 350 k-points): 30 s on 16 vCPUs (Intel Xeon)."]}}